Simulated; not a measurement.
{"formula": "C4H10N14O3", "space_group": "P-1", "property": "spin–orbit splittings at the band edges", "method": {"name": "r²SCAN with spin–orbit coupling", "program": "dft", "known_error": "In our tests on 11 semiconductors with no atom heavier than tellurium, r²SCAN's split-off energies were typically 5% under the measured ones (in Carrier and Wei, arXiv:cond-mat/0403409), while its gaps are usually too narrow, and its spin splittings have had only one test against measurement (Sakano et al., arXiv:1205.3005)."}, "notes": ["The bands, and so the gap, were made self-consistent with spin–orbit coupling, with no atom moved.", "The crystal has an inversion, which with time reversal keeps every level twofold, so no band's spins are split.", "Coordinates of k are in the reciprocal axes of the conventional cell.", "The remaining notes are on the crystal's structure and ground state.", "In a crystal of molecules, the gap in r²SCAN+rVV10 was typically 35 to 45% narrower than by G₀W₀ in our tests."], "values": {"r²SCAN_gap_without_the_coupling_eV": 2.53, "r²SCAN_gap_with_the_coupling_eV": 2.53, "valence_top_at": "near k = (−0.5, 0.5, 0.33)", "conduction_bottom_at": "zone-boundary point k = (0, 0.5, −0.5)", "valence_spin_splitting_meV": 0, "valence_spin_splitting_coefficient_α_eV_Å": 0, "conduction_spin_splitting_meV": 0, "conduction_spin_splitting_coefficient_α_eV_Å": 0}, "structure": {"cell": {"a": 3.626, "b": 10.913, "c": 14.236, "alpha": 96.76, "beta": 94.29, "gamma": 98.22}, "sites": [["C", "2i", 0.0467, 0.0497, 0.2803], ["C", "2i", 0.2079, 0.0899, 0.1982], ["C", "2i", 0.3334, 0.2159, 0.1814], ["C", "2i", 0.3363, 0.334, 0.2391], ["H", "2i", 0.013, 0.6791, 0.9938], ["H", "2i", 0.0799, 0.5846, 0.452], ["H", "2i", 0.1401, 0.4262, 0.8758], ["H", "2i", 0.1112, 0.2834, 0.8115], ["H", "2i", 0.1301, 0.6718, 0.5564], ["H", "2i", 0.1082, 0.8102, 0.0705], ["H", "2i", 0.2963, 0.7636, 0.3832], ["H", "2i", 0.3659, 0.8407, 0.4926], ["H", "2i", 0.4534, 0.3248, 0.9035], ["H", "2i", 0.3778, 0.2767, 0.5366], ["O", "2i", 0.1299, 0.4493, 0.1171], ["O", "2i", 0.1454, 0.8359, 0.2713], ["O", "2i", 0.4037, 0.0889, 0.0604], ["N", "2i", 0.0237, 0.9344, 0.3083], ["N", "2i", 0.0603, 0.6711, 0.4854], ["N", "2i", 0.1053, 0.8775, 0.6567], ["N", "2i", 0.1006, 0.7157, 0.0628], ["N", "2i", 0.1776, 0.3339, 0.8787], ["N", "2i", 0.1399, 0.0621, 0.6106], ["N", "2i", 0.2175, 0.9486, 0.5917], ["N", "2i", 0.2549, 0.0139, 0.1232], ["N", "2i", 0.2406, 0.4363, 0.203], ["N", "2i", 0.2694, 0.5291, 0.2751], ["N", "2i", 0.3593, 0.7537, 0.4537], ["N", "2i", 0.382, 0.4832, 0.3519], ["N", "2i", 0.4257, 0.3643, 0.3324], ["N", "2i", 0.4509, 0.2117, 0.0966]], "relaxed_in": "r²SCAN+rVV10", "starting_structure": "a measured one from the Crystallography Open Database"}, "ground_state": {"method": "r²SCAN+rVV10", "program": "dft", "energy_above_hull_meV_per_atom": 462, "magnetic_order": "none"}, "notes_on_the_results": {"notes": ["Without the coupling, neither edge is a threefold level that lies clear of the other bands, so no split-off energy is given.", "The remaining notes are on the crystal's structure and ground state.", "Its volume ends 5% smaller than in the measured structure from which it began. The calculation leaves out thermal and zero-point expansion."]}, "run_times": {"this_property": ["r²SCAN single point, 2 runs (62 atoms): 11 s (20 k-points) and 26 s (80 k-points) on 16 vCPUs (Intel Xeon).", "r²SCAN single point with band energies, 2 runs (62 atoms, 20 k-points): 20 s (bands at 51 k-points) and 32 s (bands at 85 k-points) on 16 vCPUs (Intel Xeon).", "r²SCAN+SOC single point with band energies (62 atoms, 20 k-points, with a search for the band edges over many further k-points): 17 s on 16 vCPUs (AMD EPYC).", "Together these used 28 vCPU-minutes."]}}